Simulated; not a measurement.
{"formula": "NiPSe", "space_group": "P2_1/c", "property": "band gap", "method": {"name": "HSE06, without phonons or spin–orbit coupling", "program": "dft", "known_error": "In our tests HSE06 left no gap in two magnets that are measured to have one of about 1 eV or more."}, "notes": ["The calculation keeps the crystal's symmetry, so it could miss a gap that needs orbitals or charges to order, or atoms to pair."], "caution": "The crystal's structure or ground state is in some doubt; see the notes after the results.", "structure": {"cell": {"a": 5.936, "b": 5.681, "c": 5.86, "beta": 104.59}, "sites": [["Ni", "4e", 0.2309, 0.0138, 0.2419], ["P", "4e", 0.1398, 0.1232, 0.8551], ["Se", "4e", 0.3436, 0.62, 0.1575]], "relaxed_in": "r²SCAN", "starting_structure": "a calculated one from the Alexandria database"}, "values": {"band_gap_eV": 0.0, "sizes_of_the_largest_moments_within_atomic_spheres_μB": {"Ni": 0.9}}, "ground_state": {"method": "r²SCAN", "program": "dft", "energy_above_hull_meV_per_atom": 49, "band_gap_eV": 0.0, "magnetic_order": "antiferromagnetic", "kind_of_order_is_decided_in_this_method": false}, "notes_on_the_results": {"notes": ["The remaining notes are on the crystal's structure and ground state.", "Another structure of this formula, one built by analogy with a form of PdPSe, in space group Pbcn, lies 21 meV per atom below the crystal.", "The magnetic order is undecided, since the lowest states are too close to rank with confidence. Only some starts reach its moments, and DFT often gives such a metal moments that the real one lacks, so this one's may not be real."]}, "run_times": {"this_property": ["HSE06 single point with band energies (24 atoms, 48 k-points, bands at 13 k-points, spin-polarised): 2.1 min on 32 vCPUs (Intel Xeon).", "PBEsol+U single point (24 atoms, 9 k-points, spin-polarised): 15 s on 4 vCPUs (Intel Xeon).", "HSE06 single point (24 atoms, 48 k-points, spin-polarised): 2.2 min on 32 vCPUs (Intel Xeon).", "Together these used 2.3 vCPU-hours."]}}